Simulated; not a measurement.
{"material": "amorphous Fe₈₁P₁₉", "nominal_atomic_percent": {"Fe": 81.0, "P": 19.0}, "how_its_cells_were_made": "The learned potential PET-OMat-S 1.0 cooled 4 melts of about 100 atoms (starting temperature 1500 to 1700 K) at 17 to 18 K/ps, with its pressure corrected to DFT's, to 45% of their starting temperature, and then to 300 K in a few ps. VASP, in r²SCAN at one k-point, with collinear spin from a ferromagnetic start, then relaxed each glass's atoms and volume at 0 K. So fast a quench leaves more disorder than a real glass has, and the composition may really crystallise or unmix.", "cell": "Number 1 of 4. One cell's values scatter about the glass's.", "atoms_in_the_cell": {"Fe": 84, "P": 20}, "structure": {"method": "A learned potential's quench, relaxed in r²SCAN by VASP.", "cubic_cell_side_angstrom": 10.718, "positions_angstrom": {"Fe": [[8.5, 5.69, 5.17], [9.14, 1.09, 2.87], [5.66, 3.93, 7.37], [1.69, 7.44, 6.46], [5.98, 2.4, 3.37], [1.38, 6.1, 8.76], [2.64, 4.08, 0.69], [0.32, 1.09, 0.98], [4.94, 10.18, 8.03], [8.67, 3.42, 3.58], [1.15, 9.61, 4.4], [10.28, 5.77, 7.11], [3.24, 9.61, 6.17], [9.66, 1.3, 7.15], [8.97, 10.53, 0.38], [5.48, 8.88, 5.32], [4.93, 6.61, 3.84], [6.13, 6.21, 6.11], [0.66, 9.79, 10.27], [5.19, 1.29, 5.88], [8.11, 8.23, 1.53], [3.57, 5.8, 9.86], [7.39, 6.88, 10.31], [2.74, 1.62, 10.63], [10.08, 7.91, 5.7], [7.22, 1.4, 0.88], [0.75, 1.32, 8.98], [5.06, 7.74, 10.41], [3.18, 8.27, 3.88], [1.06, 2.48, 6.82], [8.13, 5.56, 1.54], [8.05, 1.33, 5.24], [2.3, 1.03, 5.33], [6.57, 9.63, 10.67], [8.75, 9.58, 7.02], [1.54, 8.06, 2.02], [2.93, 1.92, 2.4], [7.67, 2.5, 7.61], [3.75, 6.54, 1.7], [10.38, 7.71, 0.48], [4.85, 2.73, 1.09], [0.07, 8.22, 8.24], [6.54, 8.42, 8.3], [6.99, 3.59, 5.38], [2.05, 3.52, 4.6], [0.85, 10.34, 6.9], [9.15, 3.08, 0.98], [4.71, 4.41, 5.11], [9.37, 3.51, 6.09], [2.01, 3.66, 8.88], [8.3, 6.94, 7.71], [8.29, 4.69, 9.56], [2.72, 5.81, 4.7], [5.83, 5.89, 8.71], [9.75, 7.28, 3.12], [6.52, 4.9, 3.4], [6.68, 2.95, 9.84], [2.98, 1.0, 8.04], [3.67, 5.47, 7.4], [5.17, 1.04, 10.06], [8.73, 8.65, 9.56], [10.57, 2.08, 4.69], [10.4, 9.68, 2.24], [5.69, 8.77, 2.7], [0.1, 4.95, 4.75], [3.78, 4.31, 2.81], [8.4, 9.34, 4.02], [2.19, 10.41, 1.55], [3.44, 3.04, 6.77], [3.89, 10.59, 3.85], [4.02, 7.81, 8.16], [4.29, 3.5, 9.39], [10.63, 4.99, 0.25], [1.43, 5.58, 2.6], [5.51, 5.04, 0.4], [2.39, 8.1, 10.31], [7.33, 7.18, 3.75], [4.9, 0.3, 1.6], [0.71, 3.18, 2.5], [9.1, 1.91, 9.69], [10.22, 3.7, 8.48], [3.64, 10.05, 10.15], [6.32, 0.12, 4.07], [7.35, 0.34, 8.84]], "P": [[9.99, 4.98, 2.51], [7.78, 4.8, 7.27], [9.75, 10.5, 8.84], [4.02, 7.26, 5.91], [5.31, 1.86, 8.06], [1.05, 7.28, 4.18], [2.34, 9.39, 8.35], [7.62, 7.96, 5.85], [1.71, 6.22, 0.48], [0.58, 2.94, 10.57], [7.36, 10.29, 2.13], [0.96, 0.87, 3.14], [6.19, 6.76, 1.76], [3.77, 8.89, 1.49], [1.61, 4.77, 6.68], [6.7, 10.39, 6.5], [9.73, 6.41, 9.4], [3.95, 2.35, 4.39], [7.01, 3.54, 1.55], [9.87, 10.53, 5.28]]}}, "density": {"method": "The volume that VASP's r²SCAN gave after the learned potential's quench.", "known_error": "Against 31 measured amorphous metals it was 3% high on average, and its root-mean-square error in a change was 9%.", "g_per_cm3": 7.16}}